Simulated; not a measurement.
{"material": "amorphous Al₀.₉B₀.₁O₀.₆N₀.₆ on GaN", "family": "amorphous insulators on GaN and silicon carbide", "design": {"channel": "GaN", "host": "Al", "guest": "B", "share": 0.1, "nitrogen": 0.5}, "what": "one cell of amorphous Al₀.₉B₀.₁O₀.₆N₀.₆", "formula": "Al54B6N36O36", "method": "Quenched from the melt with the learned potential PET-MAD, which also gave the vibrations, and relaxed with its cell in r²SCAN (our DFT code). The gap with vibrations is from one snapshot, so its difference from the gap at rest is noisy. A gap is at Γ. It passes over one filled level for every 20 anions, and up to as many empty ones that are spread over fewer than ten atoms. The optical permittivity is from r²SCAN in VASP.", "check_against_measurements": {"summary": "Barriers for holes were compared with 18 photoemission values from three groups, mostly of simple oxides on GaN. A change of insulator within one group's values was 0.63 eV off, against 1.03 eV for predicting no change, but among the metal oxides alone it was hardly better than predicting no change. Barriers for electrons failed the same check (1.6 eV off, no better than no change), and oxynitrides, the interface's own dipole and the other properties are unchecked.", "properties": {"barrier for holes": {"bar": "missed, with an error in a change of 0.63 eV, where 0.5 was allowed and predicting no change gives 1.03", "least_change_taken_as_resolved": "0.65 eV"}}, "failed": {"barrier for electrons": "an error in a change of 1.63 eV, against a bar of 0.50 and 1.60 for predicting no change"}}, "known_limit": "Against 12 measured cases on GaN and SiC, ten of this method's conduction edges were within about 0.8 eV, as often high as low. MgO's was about 3 eV too low, and that of an oxide of Al and Ti 1.5 eV too high. So a change in the barrier for electrons between insulators was no better than predicting none.", "caveats": ["By our own rule, a cell is partly crystallised if its cations' strongest Bragg peak is over half a perfect crystal's. Glassy ones have 0.15 to 0.4 of it, and some lie between.", "The hybrid's gaps of these glasses can miss those of real films by about 2 eV either way. Silica's is 9.9 eV against a measured 8.9 (Afanas'ev and Stesmans, 2000), and MgO's barriers on GaN are 2.3 eV for holes and 0.1 for electrons, against a measured 1.2 and 2.8 (Supardan and colleagues, 2019)."], "quench_ps": 13.8, "partly_crystallised": false, "gap_ev": {"r2scan": 3.426, "hse06": 4.304, "dielectric_dependent_pbe0": 5.475, "dielectric_dependent_pbe0_with_vibrations": 5.206}, "cations": {"Al": {"anions_around": 4.111, "median_bond_angstrom": 1.858}, "B": {"anions_around": 2.833, "median_bond_angstrom": 1.456}}, "largest_force_left_ev_angstrom": 0.058, "structure_from_learned_potential": {"lattice_angstrom": [[11.622, 0.0, 0.0], [0.0, 11.622, 0.0], [0.0, 0.0, 11.622]], "sites_fractional": [["Al", 0.5849, 0.0427, 0.4413], ["O", 0.0925, 0.085, 0.7989], ["Al", 0.9032, 0.6917, 0.2769], ["Al", 0.9509, 0.9372, 0.0207], ["N", 0.3156, 0.5978, 0.1851], ["O", 0.0327, 0.292, 0.8952], ["Al", 0.7166, 0.5261, 0.804], ["N", 0.1028, 0.859, 0.5746], ["N", 0.457, 0.1329, 0.4668], ["O", 0.8498, 0.9091, 0.4099], ["Al", 0.0956, 0.5504, 0.9232], ["Al", 0.5665, 0.3572, 0.6606], ["Al", 0.3517, 0.3082, 0.6756], ["O", 0.9372, 0.6891, 0.6092], ["O", 0.4375, 0.4308, 0.7156], ["O", 0.2048, 0.2711, 0.6918], ["Al", 0.7722, 0.6944, 0.6178], ["Al", 0.2599, 0.8951, 0.6418], ["N", 0.3188, 0.0484, 0.6876], ["N", 0.8403, 0.8318, 0.0005], ["B", 0.1572, 0.5482, 0.6873], ["Al", 0.0429, 0.3169, 0.0529], ["Al", 0.454, 0.5137, 0.1177], ["N", 0.4734, 0.047, 0.9129], ["Al", 0.683, 0.3461, 0.0417], ["Al", 0.9765, 0.8242, 0.6655], ["Al", 0.135, 0.8165, 0.8912], ["N", 0.1072, 0.0769, 0.5522], ["O", 0.2684, 0.02, 0.989], ["O", 0.9099, 0.0732, 0.9724], ["Al", 0.755, 0.3087, 0.8419], ["Al", 0.3375, 0.6869, 0.3206], ["N", 0.1462, 0.4465, 0.031], ["N", 0.2006, 0.7409, 0.3696], ["Al", 0.5763, 0.9347, 0.8822], ["N", 0.4492, 0.3225, 0.3313], ["N", 0.4729, 0.9245, 0.1531], ["N", 0.8443, 0.5712, 0.1832], ["N", 0.3848, 0.5255, 0.9684], ["Al", 0.8168, 0.209, 0.3512], ["N", 0.4826, 0.7715, 0.3069], ["O", 0.8369, 0.885, 0.6541], ["N", 0.8294, 0.3741, 0.3706], ["O", 0.0707, 0.4497, 0.2564], ["N", 0.5916, 0.9924, 0.5945], ["Al", 0.6283, 0.7232, 0.8456], ["Al", 0.7213, 0.9711, 0.6781], ["Al", 0.715, 0.8411, 0.3931], ["O", 0.5879, 0.1625, 0.1784], ["O", 0.5606, 0.3921, 0.1183], ["Al", 0.5262, 0.8406, 0.6103], ["Al", 0.3215, 0.9084, 0.0834], ["Al", 0.885, 0.7254, 0.8889], ["N", 0.6956, 0.9968, 0.0532], ["Al", 0.2985, 0.6502, 0.0314], ["Al", 0.709, 0.4655, 0.4514], ["Al", 0.3396, 0.2306, 0.4114], ["O", 0.6325, 0.5582, 0.3501], ["N", 0.1404, 0.4862, 0.7835], ["Al", 0.088, 0.1371, 0.4104], ["O", 0.3656, 0.6453, 0.7442], ["Al", 0.1412, 0.8602, 0.2939], ["N", 0.628, 0.8102, 0.9792], ["O", 0.3912, 0.1657, 0.1104], ["N", 0.5839, 0.3848, 0.5094], ["Al", 0.5457, 0.6734, 0.4207], ["Al", 0.4334, 0.5365, 0.8218], ["O", 0.172, 0.6774, 0.9494], ["O", 0.0848, 0.8895, 0.0082], ["N", 0.7693, 0.6786, 0.786], ["Al", 0.514, 0.775, 0.0856], ["Al", 0.1753, 0.1213, 0.68], ["O", 0.84, 0.1903, 0.8106], ["Al", 0.9254, 0.5571, 0.5254], ["Al", 0.6917, 0.6166, 0.2215], ["N", 0.178, 0.6129, 0.5951], ["N", 0.5316, 0.8255, 0.7727], ["O", 0.9494, 0.5936, 0.9453], ["O", 0.9762, 0.6413, 0.4037], ["O", 0.5681, 0.6286, 0.1273], ["O", 0.0041, 0.7894, 0.8117], ["B", 0.7275, 0.8762, 0.019], ["Al", 0.7565, 0.0954, 0.9359], ["N", 0.6499, 0.2285, 0.9362], ["Al", 0.9201, 0.4343, 0.2408], ["N", 0.3006, 0.2698, 0.9058], ["Al", 0.8662, 0.4998, 0.0365], ["Al", 0.2976, 0.3973, 0.9964], ["N", 0.3809, 0.7789, 0.9935], ["Al", 0.3208, 0.0073, 0.8464], ["Al", 0.2005, 0.4757, 0.1854], ["B", 0.932, 0.3449, 0.4445], ["O", 0.2083, 0.2, 0.3575], ["Al", 0.4643, 0.2801, 0.1828], ["N", 0.2547, 0.865, 0.8021], ["O", 0.694, 0.3903, 0.7313], ["Al", 0.3355, 0.6612, 0.5842], ["Al", 0.5023, 0.1938, 0.8648], ["O", 0.5767, 0.5806, 0.83], ["Al", 0.3818, 0.7763, 0.8231], ["Al", 0.4387, 0.4374, 0.4473], ["Al", 0.5582, 0.2551, 0.4249], ["O", 0.7021, 0.0042, 0.8214], ["N", 0.7757, 0.5484, 0.5606], ["N", 0.3758, 0.8134, 0.5767], ["O", 0.9763, 0.8292, 0.2608], ["Al", 0.6942, 0.0517, 0.2047], ["B", 0.9498, 0.9092, 0.3522], ["O", 0.2291, 0.9094, 0.1931], ["Al", 0.2578, 0.1647, 0.0334], ["N", 0.7567, 0.4447, 0.9359], ["O", 0.341, 0.383, 0.1433], ["O", 0.8245, 0.1098, 0.244], ["O", 0.9857, 0.4157, 0.5158], ["N", 0.8949, 0.3553, 0.1035], ["Al", 0.4585, 0.0919, 0.6221], ["N", 0.054, 0.9717, 0.3823], ["O", 0.3431, 0.3402, 0.5263], ["N", 0.4097, 0.5926, 0.4544], ["Al", 0.1066, 0.7097, 0.486], ["O", 0.6837, 0.1673, 0.4195], ["O", 0.1288, 0.2036, 0.0928], ["Al", 0.9798, 0.1539, 0.8622], ["B", 0.5163, 0.8831, 0.2652], ["Al", 0.5084, 0.0648, 0.0798], ["O", 0.7552, 0.7415, 0.2865], ["N", 0.4917, 0.2227, 0.7086], ["Al", 0.163, 0.33, 0.8255], ["B", 0.0861, 0.9672, 0.5092], ["N", 0.6449, 0.7622, 0.5214], ["N", 0.6188, 0.9486, 0.3179], ["O", 0.9585, 0.2263, 0.4204]]}, "structure_after_r2scan": {"lattice_angstrom": [[11.215, 0.175, 0.05], [0.175, 11.874, -0.021], [0.05, -0.021, 11.631]], "sites_fractional": [["Al", 0.585, 0.0478, 0.4398], ["O", 0.116, 0.0883, 0.8149], ["Al", 0.9042, 0.6933, 0.2726], ["Al", 0.9581, 0.9337, 0.0297], ["N", 0.3157, 0.5944, 0.1827], ["O", 0.0329, 0.2897, 0.9006], ["Al", 0.7322, 0.5233, 0.7716], ["N", 0.1011, 0.8602, 0.5779], ["N", 0.4562, 0.1423, 0.4694], ["O", 0.8419, 0.9095, 0.4161], ["Al", 0.0983, 0.5479, 0.9194], ["Al", 0.5644, 0.353, 0.6604], ["Al", 0.3449, 0.3157, 0.6649], ["O", 0.949, 0.6883, 0.6003], ["O", 0.4305, 0.4323, 0.713], ["O", 0.2008, 0.268, 0.6931], ["Al", 0.7743, 0.704, 0.6198], ["Al", 0.2586, 0.8958, 0.6442], ["N", 0.3167, 0.0431, 0.6834], ["N", 0.8454, 0.8329, 0.0069], ["B", 0.1595, 0.5428, 0.6863], ["Al", 0.0388, 0.3231, 0.0573], ["Al", 0.4629, 0.5111, 0.1155], ["N", 0.4685, 0.0495, 0.9085], ["Al", 0.7031, 0.3466, 0.04], ["Al", 0.9782, 0.8177, 0.6702], ["Al", 0.1397, 0.809, 0.8942], ["N", 0.0865, 0.0755, 0.5628], ["O", 0.2622, 0.0254, 0.9965], ["O", 0.916, 0.0666, 0.9782], ["Al", 0.7554, 0.3047, 0.8378], ["Al", 0.3332, 0.6849, 0.318], ["N", 0.1478, 0.4441, 0.0254], ["N", 0.1897, 0.7347, 0.3704], ["Al", 0.5741, 0.9355, 0.878], ["N", 0.4484, 0.3255, 0.33], ["N", 0.47, 0.9246, 0.1501], ["N", 0.8465, 0.5751, 0.1784], ["N", 0.3939, 0.5232, 0.965], ["Al", 0.8178, 0.2116, 0.3463], ["N", 0.4815, 0.773, 0.3036], ["O", 0.8301, 0.8687, 0.6523], ["N", 0.8265, 0.3781, 0.3712], ["O", 0.0694, 0.4382, 0.2458], ["N", 0.5896, 0.9919, 0.5912], ["Al", 0.6332, 0.7203, 0.8427], ["Al", 0.7196, 0.9672, 0.6783], ["Al", 0.7081, 0.8411, 0.392], ["O", 0.5933, 0.1614, 0.183], ["O", 0.5747, 0.3926, 0.1223], ["Al", 0.5247, 0.843, 0.6081], ["Al", 0.3116, 0.9094, 0.0843], ["Al", 0.886, 0.727, 0.8936], ["N", 0.6927, 0.9982, 0.0532], ["Al", 0.3031, 0.6475, 0.0299], ["Al", 0.707, 0.47, 0.4617], ["Al", 0.3362, 0.2366, 0.4087], ["O", 0.6395, 0.5641, 0.3561], ["N", 0.1437, 0.4797, 0.7811], ["Al", 0.0827, 0.1301, 0.417], ["O", 0.3649, 0.6505, 0.7454], ["Al", 0.1388, 0.8595, 0.3006], ["N", 0.6283, 0.8131, 0.9754], ["O", 0.3969, 0.1694, 0.1112], ["N", 0.5803, 0.3874, 0.5101], ["Al", 0.5434, 0.6776, 0.4216], ["Al", 0.438, 0.5391, 0.8156], ["O", 0.1757, 0.67, 0.9434], ["O", 0.0963, 0.8777, 0.0175], ["N", 0.7799, 0.6797, 0.7843], ["Al", 0.5138, 0.7775, 0.0852], ["Al", 0.1732, 0.122, 0.6786], ["O", 0.8461, 0.1832, 0.8155], ["Al", 0.9263, 0.5534, 0.5271], ["Al", 0.6911, 0.6205, 0.2235], ["N", 0.1773, 0.6091, 0.5961], ["N", 0.5356, 0.8264, 0.7694], ["O", 0.9506, 0.5966, 0.9474], ["O", 0.9648, 0.6326, 0.3999], ["O", 0.5699, 0.6296, 0.125], ["O", 0.0064, 0.7893, 0.8151], ["B", 0.7275, 0.8783, 0.019], ["Al", 0.7557, 0.0961, 0.934], ["N", 0.6488, 0.2308, 0.9375], ["Al", 0.912, 0.438, 0.2387], ["N", 0.3111, 0.2675, 0.9087], ["Al", 0.8603, 0.5046, 0.0289], ["Al", 0.307, 0.3974, 0.9922], ["N", 0.3765, 0.7781, 0.9948], ["Al", 0.3019, 0.0136, 0.8472], ["Al", 0.2043, 0.4719, 0.1796], ["B", 0.9322, 0.3459, 0.4427], ["O", 0.2049, 0.1904, 0.3631], ["Al", 0.4754, 0.2795, 0.1824], ["N", 0.2531, 0.8686, 0.804], ["O", 0.7001, 0.3777, 0.7205], ["Al", 0.3352, 0.663, 0.5851], ["Al", 0.4836, 0.1997, 0.8678], ["O", 0.5847, 0.5818, 0.8096], ["Al", 0.3841, 0.779, 0.8242], ["Al", 0.4333, 0.4412, 0.4437], ["Al", 0.5591, 0.2591, 0.4268], ["O", 0.7065, 0.0017, 0.8211], ["N", 0.7734, 0.5481, 0.5831], ["N", 0.3736, 0.8106, 0.5736], ["O", 0.9731, 0.8321, 0.2646], ["Al", 0.6998, 0.0503, 0.2063], ["B", 0.9435, 0.9115, 0.3562], ["O", 0.2308, 0.9128, 0.2056], ["Al", 0.2599, 0.1678, 0.0398], ["N", 0.7636, 0.4442, 0.9185], ["O", 0.3466, 0.3841, 0.1389], ["O", 0.8341, 0.1054, 0.2469], ["O", 0.9874, 0.4139, 0.5146], ["N", 0.8777, 0.359, 0.1022], ["Al", 0.4564, 0.0956, 0.6227], ["N", 0.0496, 0.9712, 0.3889], ["O", 0.3299, 0.35, 0.519], ["N", 0.4079, 0.595, 0.4521], ["Al", 0.0966, 0.7074, 0.4917], ["O", 0.6875, 0.1684, 0.421], ["O", 0.1261, 0.2101, 0.0982], ["Al", 0.9885, 0.1506, 0.8747], ["B", 0.5116, 0.8849, 0.2627], ["Al", 0.5131, 0.062, 0.0774], ["O", 0.752, 0.7452, 0.2833], ["N", 0.4841, 0.2254, 0.7067], ["Al", 0.1651, 0.3268, 0.8292], ["B", 0.0756, 0.9668, 0.5175], ["N", 0.6449, 0.7613, 0.5194], ["N", 0.6138, 0.9513, 0.3175], ["O", 0.9571, 0.229, 0.4209]]}, "run_times": ["r²SCAN and HSE06 on the channel's crystal in our DFT code (4 atoms): 11 s on 16 vCPUs (Intel Xeon).", "melt, quench and vibrations of the glass with PET-MAD, 6 runs (132 atoms): 3,416 to 4,299 s each on 4 vCPUs (AMD EPYC).", "r²SCAN relaxation of the glass in our DFT code, 6 runs (132 atoms): 157 to 301 s each on 16 vCPUs (AMD EPYC, Intel Xeon).", "levels of the glass in our DFT code, once with HSE06 and twice with dielectric-dependent PBE0, 6 runs (132 atoms): 135 to 300 s each on 16 vCPUs (AMD EPYC, Intel Xeon).", "melt and quench of the insulator on the channel with PET-MAD, 10 runs (316 atoms): 812 to 3,487 s each on 16 vCPUs (AMD EPYC, Intel Xeon).", "r²SCAN relaxation of the stack in our DFT code, 10 runs (406 atoms): 387 to 1,440 s each on 16 vCPUs (AMD EPYC, Intel Xeon)."]}